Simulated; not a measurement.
{"material": "amorphous Be₀.₆Ti₀.₄O₁.₄ on GaN", "family": "amorphous insulators on GaN and silicon carbide", "design": {"channel": "GaN", "host": "Be", "guest": "Ti", "share": 0.4, "nitrogen": 0}, "what": "one periodic stack of amorphous Be₀.₆Ti₀.₄O₁.₄ and GaN(0001), with two interfaces", "formula": "Be33Ga120Ti22H18N120O86", "method": "Quenched from the melt with the learned potential PET-MAD, and partly relaxed in r²SCAN with the channel's inner planes held. The barriers use this stack's line-up, HSE06 edges for the channel, and dielectric-dependent PBE0 edges for the vibrating glass. The channel is two mirrored halves, whose backs are capped with hydrogen and face each other across a gap.", "check_against_measurements": {"summary": "Barriers for holes were compared with 18 photoemission values from three groups, mostly of simple oxides on GaN. A change of insulator within one group's values was 0.63 eV off, against 1.03 eV for predicting no change, but among the metal oxides alone it was hardly better than predicting no change. Barriers for electrons failed the same check (1.6 eV off, no better than no change), and oxynitrides, the interface's own dipole and the other properties are unchecked.", "properties": {"barrier for holes": {"bar": "missed, with an error in a change of 0.63 eV, where 0.5 was allowed and predicting no change gives 1.03", "least_change_taken_as_resolved": "0.65 eV"}}, "failed": {"barrier for electrons": "an error in a change of 1.63 eV, against a bar of 0.50 and 1.60 for predicting no change"}}, "known_limit": "Against 12 measured cases on GaN and SiC, ten of this method's conduction edges were within about 0.8 eV, as often high as low. MgO's was about 3 eV too low, and that of an oxide of Al and Ti 1.5 eV too high. So a change in the barrier for electrons between insulators was no better than predicting none.", "caveats": ["By our own rule, a cell is partly crystallised if its cations' strongest Bragg peak is over half a perfect crystal's. Glassy ones have 0.15 to 0.4 of it, and some lie between.", "The hybrid's gaps of these glasses can miss those of real films by about 2 eV either way. Silica's is 9.9 eV against a measured 8.9 (Afanas'ev and Stesmans, 2000), and MgO's barriers on GaN are 2.3 eV for holes and 0.1 for electrons, against a measured 1.2 and 2.8 (Supardan and colleagues, 2019)."], "quench_ps": 14.1, "partly_crystallised": false, "strongest_bragg_peak_of_the_cations": 0.277, "barriers_ev": {"electrons": 1.126, "holes": 0.982}, "r2scan_gap_at_one_k_point_ev": 2.269, "largest_force_left_ev_angstrom": 0.291, "structure_from_learned_potential": {"lattice_angstrom": [[9.567, 5.524, 0.0], [-9.567, 5.524, 0.0], [0.0, 0.0, 45.071]], "sites_fractional": [["Ga", 0.9926, 0.5028, 0.6221], ["Ga", 0.1646, 0.8305, 0.6229], ["Ga", 0.0032, 0.996, 0.6251], ["Ga", 0.1633, 0.332, 0.6227], ["Ga", 0.3333, 0.6713, 0.6231], ["Ga", 0.3336, 0.1658, 0.6232], ["Ga", 0.4914, 0.493, 0.6186], ["Ga", 0.66, 0.8235, 0.6209], ["Ga", 0.4987, 0.0004, 0.6207], ["Ga", 0.6672, 0.3276, 0.6233], ["Ga", 0.822, 0.659, 0.6217], ["Ga", 0.834, 0.1628, 0.6223], ["N", 0.1647, 0.6649, 0.6087], ["N", 0.3312, 0.9988, 0.6078], ["N", 0.1649, 0.1648, 0.6087], ["N", 0.3265, 0.5016, 0.6079], ["N", 0.4992, 0.8341, 0.6077], ["N", 0.5009, 0.3275, 0.6083], ["N", 0.6601, 0.6605, 0.6057], ["N", 0.8332, 0.9925, 0.6101], ["N", 0.6688, 0.1648, 0.6078], ["N", 0.8258, 0.4952, 0.6071], ["N", 0.9944, 0.8262, 0.6093], ["N", 0.9984, 0.3359, 0.6089], ["Ga", 0.1666, 0.6665, 0.5652], ["Ga", 0.3328, 1.0, 0.5649], ["Ga", 0.1664, 0.166, 0.5654], ["Ga", 0.3317, 0.5004, 0.5647], ["Ga", 0.4996, 0.8332, 0.5645], ["Ga", 0.5005, 0.3314, 0.5649], ["Ga", 0.6666, 0.6662, 0.5636], ["Ga", 0.834, 0.9989, 0.5657], ["Ga", 0.6675, 0.1671, 0.5648], ["Ga", 0.8321, 0.4993, 0.5646], ["Ga", 0.9993, 0.8326, 0.5656], ["Ga", 0.0002, 0.3342, 0.5653], ["N", 0.0, 0.5, 0.5507], ["N", 0.1667, 0.8333, 0.5507], ["N", 0.0, 0.0, 0.5507], ["N", 0.1667, 0.3333, 0.5507], ["N", 0.3333, 0.6667, 0.5507], ["N", 0.3333, 0.1667, 0.5507], ["N", 0.5, 0.5, 0.5507], ["N", 0.6667, 0.8333, 0.5507], ["N", 0.5, 0.0, 0.5507], ["N", 0.6667, 0.3333, 0.5507], ["N", 0.8333, 0.6667, 0.5507], ["N", 0.8333, 0.1667, 0.5507], ["Ga", 0.0, 0.5, 0.5073], ["Ga", 0.1667, 0.8333, 0.5073], ["Ga", 0.0, 0.0, 0.5073], ["Ga", 0.1667, 0.3333, 0.5073], ["Ga", 0.3333, 0.6667, 0.5073], ["Ga", 0.3333, 0.1667, 0.5073], ["Ga", 0.5, 0.5, 0.5073], ["Ga", 0.6667, 0.8333, 0.5073], ["Ga", 0.5, 0.0, 0.5073], ["Ga", 0.6667, 0.3333, 0.5073], ["Ga", 0.8333, 0.6667, 0.5073], ["Ga", 0.8333, 0.1667, 0.5073], ["N", 0.1667, 0.6667, 0.4931], ["N", 0.3333, 1.0, 0.4931], ["N", 0.1667, 0.1667, 0.4931], ["N", 0.3333, 0.5, 0.4931], ["N", 0.5, 0.8333, 0.4931], ["N", 0.5, 0.3333, 0.4931], ["N", 0.6667, 0.6667, 0.4931], ["N", 0.8333, 1.0, 0.4931], ["N", 0.6667, 0.1667, 0.4931], ["N", 0.8333, 0.5, 0.4931], ["N", 0.0, 0.8333, 0.4931], ["N", 1.0, 0.3333, 0.4931], ["Ga", 0.1667, 0.6667, 0.4496], ["Ga", 0.3333, 1.0, 0.4496], ["Ga", 0.1667, 0.1667, 0.4496], ["Ga", 0.3333, 0.5, 0.4496], ["Ga", 0.5, 0.8333, 0.4496], ["Ga", 0.5, 0.3333, 0.4496], ["Ga", 0.6667, 0.6667, 0.4496], ["Ga", 0.8333, 1.0, 0.4496], ["Ga", 0.6667, 0.1667, 0.4496], ["Ga", 0.8333, 0.5, 0.4496], ["Ga", 0.0, 0.8333, 0.4496], ["Ga", 1.0, 0.3333, 0.4496], ["N", 0.0, 0.5, 0.4354], ["N", 0.1667, 0.8333, 0.4354], ["N", 0.0, 0.0, 0.4354], ["N", 0.1667, 0.3333, 0.4354], ["N", 0.3333, 0.6667, 0.4354], ["N", 0.3333, 0.1667, 0.4354], ["N", 0.5, 0.5, 0.4354], ["N", 0.6667, 0.8333, 0.4354], ["N", 0.5, 0.0, 0.4354], ["N", 0.6667, 0.3333, 0.4354], ["N", 0.8333, 0.6667, 0.4354], ["N", 0.8333, 0.1667, 0.4354], ["Ga", 0.0, 0.5, 0.392], ["Ga", 0.1667, 0.8333, 0.392], ["Ga", 0.0, 0.0, 0.392], ["Ga", 0.1667, 0.3333, 0.392], ["Ga", 0.3333, 0.6667, 0.392], ["Ga", 0.3333, 0.1667, 0.392], ["Ga", 0.5, 0.5, 0.392], ["Ga", 0.6667, 0.8333, 0.392], ["Ga", 0.5, 0.0, 0.392], ["Ga", 0.6667, 0.3333, 0.392], ["Ga", 0.8333, 0.6667, 0.392], ["Ga", 0.8333, 0.1667, 0.392], ["N", 0.1667, 0.6667, 0.3778], ["N", 0.3333, 1.0, 0.3778], ["N", 0.1667, 0.1667, 0.3778], ["N", 0.3333, 0.5, 0.3778], ["N", 0.5, 0.8333, 0.3778], ["N", 0.5, 0.3333, 0.3778], ["N", 0.6667, 0.6667, 0.3778], ["N", 0.8333, 1.0, 0.3778], ["N", 0.6667, 0.1667, 0.3778], ["N", 0.8333, 0.5, 0.3778], ["N", 0.0, 0.8333, 0.3778], ["N", 1.0, 0.3333, 0.3778], ["H", 0.3333, 1.0, 0.3552], ["H", 0.1667, 0.1667, 0.3552], ["H", 0.3333, 0.5, 0.3552], ["H", 0.5, 0.8333, 0.3552], ["H", 0.6667, 0.6667, 0.3552], ["H", 0.6667, 0.1667, 0.3552], ["H", 0.8333, 0.5, 0.3552], ["H", 0.0, 0.8333, 0.3552], ["H", 1.0, 0.3333, 0.3552], ["Ga", 0.0041, 0.503, 0.0011], ["Ga", 0.1684, 0.8346, 0.9992], ["Ga", 0.0046, 0.0128, 0.0], ["Ga", 0.1756, 0.3408, 0.0003], ["Ga", 0.3342, 0.6668, 0.0012], ["Ga", 0.3323, 0.1686, 0.9975], ["Ga", 0.5046, 0.5037, 0.0008], ["Ga", 0.6785, 0.8352, 0.9994], ["Ga", 0.5063, 0.004, 0.0065], ["Ga", 0.6737, 0.3415, 0.0012], ["Ga", 0.8423, 0.6748, 0.9994], ["Ga", 0.836, 0.1692, 0.0009], ["N", 0.1713, 0.6721, 0.0151], ["N", 0.3368, 0.0024, 0.0128], ["N", 0.1736, 0.1727, 0.0151], ["N", 0.3396, 0.5058, 0.0157], ["N", 0.5069, 0.8355, 0.0126], ["N", 0.5002, 0.3325, 0.0129], ["N", 0.6733, 0.668, 0.0147], ["N", 0.8354, 0.0037, 0.0158], ["N", 0.6696, 0.1721, 0.0153], ["N", 0.8404, 0.5082, 0.0154], ["N", 0.0072, 0.8443, 0.0132], ["N", 0.004, 0.3354, 0.0139], ["Ga", 0.1669, 0.6672, 0.0579], ["Ga", 0.3319, 0.0004, 0.0576], ["Ga", 0.1673, 0.1672, 0.0576], ["Ga", 0.3339, 0.5, 0.0582], ["Ga", 0.5012, 0.8318, 0.0578], ["Ga", 0.4991, 0.3327, 0.0569], ["Ga", 0.6679, 0.6667, 0.0576], ["Ga", 0.8338, 0.0002, 0.058], ["Ga", 0.6688, 0.1689, 0.0587], ["Ga", 0.8347, 0.5019, 0.0579], ["Ga", 0.0005, 0.8348, 0.057], ["Ga", 0.0011, 0.3336, 0.0574], ["N", 0.0, 0.5, 0.0718], ["N", 0.1667, 0.8333, 0.0718], ["N", 0.0, 0.0, 0.0718], ["N", 0.1667, 0.3333, 0.0718], ["N", 0.3333, 0.6667, 0.0718], ["N", 0.3333, 0.1667, 0.0718], ["N", 0.5, 0.5, 0.0718], ["N", 0.6667, 0.8333, 0.0718], ["N", 0.5, 0.0, 0.0718], ["N", 0.6667, 0.3333, 0.0718], ["N", 0.8333, 0.6667, 0.0718], ["N", 0.8333, 0.1667, 0.0718], ["Ga", 0.0, 0.5, 0.1152], ["Ga", 0.1667, 0.8333, 0.1152], ["Ga", 0.0, 0.0, 0.1152], ["Ga", 0.1667, 0.3333, 0.1152], ["Ga", 0.3333, 0.6667, 0.1152], ["Ga", 0.3333, 0.1667, 0.1152], ["Ga", 0.5, 0.5, 0.1152], ["Ga", 0.6667, 0.8333, 0.1152], ["Ga", 0.5, 0.0, 0.1152], ["Ga", 0.6667, 0.3333, 0.1152], ["Ga", 0.8333, 0.6667, 0.1152], ["Ga", 0.8333, 0.1667, 0.1152], ["N", 0.1667, 0.6667, 0.1295], ["N", 0.3333, 1.0, 0.1295], ["N", 0.1667, 0.1667, 0.1295], ["N", 0.3333, 0.5, 0.1295], ["N", 0.5, 0.8333, 0.1295], ["N", 0.5, 0.3333, 0.1295], ["N", 0.6667, 0.6667, 0.1295], ["N", 0.8333, 1.0, 0.1295], ["N", 0.6667, 0.1667, 0.1295], ["N", 0.8333, 0.5, 0.1295], ["N", 0.0, 0.8333, 0.1295], ["N", 1.0, 0.3333, 0.1295], ["Ga", 0.1667, 0.6667, 0.1729], ["Ga", 0.3333, 1.0, 0.1729], ["Ga", 0.1667, 0.1667, 0.1729], ["Ga", 0.3333, 0.5, 0.1729], ["Ga", 0.5, 0.8333, 0.1729], ["Ga", 0.5, 0.3333, 0.1729], ["Ga", 0.6667, 0.6667, 0.1729], ["Ga", 0.8333, 1.0, 0.1729], ["Ga", 0.6667, 0.1667, 0.1729], ["Ga", 0.8333, 0.5, 0.1729], ["Ga", 0.0, 0.8333, 0.1729], ["Ga", 1.0, 0.3333, 0.1729], ["N", 0.0, 0.5, 0.1871], ["N", 0.1667, 0.8333, 0.1871], ["N", 0.0, 0.0, 0.1871], ["N", 0.1667, 0.3333, 0.1871], ["N", 0.3333, 0.6667, 0.1871], ["N", 0.3333, 0.1667, 0.1871], ["N", 0.5, 0.5, 0.1871], ["N", 0.6667, 0.8333, 0.1871], ["N", 0.5, 0.0, 0.1871], ["N", 0.6667, 0.3333, 0.1871], ["N", 0.8333, 0.6667, 0.1871], ["N", 0.8333, 0.1667, 0.1871], ["Ga", 0.0, 0.5, 0.2305], ["Ga", 0.1667, 0.8333, 0.2305], ["Ga", 0.0, 0.0, 0.2305], ["Ga", 0.1667, 0.3333, 0.2305], ["Ga", 0.3333, 0.6667, 0.2305], ["Ga", 0.3333, 0.1667, 0.2305], ["Ga", 0.5, 0.5, 0.2305], ["Ga", 0.6667, 0.8333, 0.2305], ["Ga", 0.5, 0.0, 0.2305], ["Ga", 0.6667, 0.3333, 0.2305], ["Ga", 0.8333, 0.6667, 0.2305], ["Ga", 0.8333, 0.1667, 0.2305], ["N", 0.1667, 0.6667, 0.2447], ["N", 0.3333, 1.0, 0.2447], ["N", 0.1667, 0.1667, 0.2447], ["N", 0.3333, 0.5, 0.2447], ["N", 0.5, 0.8333, 0.2447], ["N", 0.5, 0.3333, 0.2447], ["N", 0.6667, 0.6667, 0.2447], ["N", 0.8333, 1.0, 0.2447], ["N", 0.6667, 0.1667, 0.2447], ["N", 0.8333, 0.5, 0.2447], ["N", 0.0, 0.8333, 0.2447], ["N", 1.0, 0.3333, 0.2447], ["H", 0.3333, 1.0, 0.2673], ["H", 0.1667, 0.1667, 0.2673], ["H", 0.3333, 0.5, 0.2673], ["H", 0.5, 0.8333, 0.2673], ["H", 0.6667, 0.6667, 0.2673], ["H", 0.6667, 0.1667, 0.2673], ["H", 0.8333, 0.5, 0.2673], ["H", 0.0, 0.8333, 0.2673], ["H", 1.0, 0.3333, 0.2673], ["Be", 0.7858, 0.9205, 0.8917], ["O", 0.7806, 0.0354, 0.7565], ["O", 0.4946, 0.3937, 0.8461], ["O", 0.7943, 0.1301, 0.9618], ["O", 0.6076, 0.7442, 0.6589], ["Ti", 0.153, 0.6615, 0.9374], ["O", 0.0422, 0.4167, 0.8059], ["O", 0.958, 0.7574, 0.7077], ["O", 0.4744, 0.9302, 0.7973], ["O", 0.8904, 0.3676, 0.7611], ["Ti", 0.7734, 0.1705, 0.9216], ["Be", 0.3203, 0.3647, 0.6752], ["Be", 0.4933, 0.1778, 0.7509], ["O", 0.1917, 0.2782, 0.8577], ["O", 0.3629, 0.0355, 0.7597], ["O", 0.1396, 0.6444, 0.7057], ["O", 0.9763, 0.1239, 0.706], ["O", 0.5135, 0.5345, 0.9607], ["Be", 0.2076, 0.3109, 0.8912], ["O", 0.7998, 0.8607, 0.7078], ["Be", 0.5597, 0.2154, 0.8926], ["O", 0.9903, 0.1257, 0.8238], ["O", 0.0835, 0.4743, 0.8691], ["O", 0.0801, 0.9061, 0.9117], ["O", 0.2094, 0.0317, 0.7099], ["O", 0.3261, 0.1531, 0.6639], ["O", 0.7459, 0.4789, 0.7079], ["Be", 0.7264, 0.6954, 0.7875], ["O", 0.5806, 0.6084, 0.7054], ["O", 0.9798, 0.689, 0.8018], ["Be", 0.3361, 0.5672, 0.7699], ["Ti", 0.7666, 0.6568, 0.718], ["O", 0.1311, 0.8105, 0.7486], ["O", 0.607, 0.1315, 0.913], ["Ti", 0.8334, 0.3815, 0.8013], ["O", 0.5965, 0.6047, 0.8061], ["Ti", 0.1159, 0.3046, 0.8103], ["O", 0.6882, 0.4178, 0.8047], ["O", 0.8422, 0.2029, 0.8731], ["Ti", 0.9304, 0.024, 0.7838], ["O", 0.6967, 0.5264, 0.9181], ["Be", 0.7697, 0.2529, 0.7423], ["O", 0.0737, 0.7592, 0.8567], ["O", 0.7749, 0.6598, 0.7571], ["O", 0.8097, 0.0258, 0.9169], ["Ti", 0.4891, 0.7271, 0.6894], ["Be", 0.3889, 0.7797, 0.813], ["Ti", 0.2658, 0.597, 0.872], ["Be", 0.0457, 0.3957, 0.7683], ["O", 0.7395, 0.9709, 0.8083], ["O", 0.8693, 0.6868, 0.958], ["O", 0.1966, 0.8582, 0.6629], ["Be", 0.9466, 0.6518, 0.8361], ["O", 0.9855, 0.3695, 0.6948], ["Be", 0.1716, 0.9921, 0.8234], ["O", 0.1668, 0.1912, 0.9136], ["O", 0.68, 0.3372, 0.8725], ["Be", 0.0208, 0.2543, 0.6813], ["O", 0.0167, 0.5181, 0.9608], ["O", 0.2158, 0.3516, 0.9606], ["Be", 0.4198, 0.4833, 0.7223], ["O", 0.585, 0.9011, 0.7079], ["Be", 0.3506, 0.3928, 0.8441], ["O", 0.4012, 0.6674, 0.7966], ["Ti", 0.8259, 0.5012, 0.9366], ["Ti", 0.3742, 0.5433, 0.9379], ["O", 0.9626, 0.5469, 0.6608], ["Be", 0.8294, 0.2662, 0.6824], ["Ti", 0.7971, 0.0463, 0.8468], ["O", 0.2768, 0.4594, 0.9032], ["O", 0.0016, 0.6516, 0.9169], ["O", 0.8486, 0.8384, 0.795], ["O", 0.3531, 0.3353, 0.7067], ["Be", 0.6062, 0.596, 0.6696], ["O", 0.7146, 0.3673, 0.9623], ["Be", 0.2599, 0.7868, 0.6826], ["Be", 0.0691, 0.7246, 0.7206], ["O", 0.8866, 0.4815, 0.8387], ["O", 0.6331, 0.1711, 0.7605], ["O", 0.3479, 0.5813, 0.711], ["Be", 0.807, 0.5057, 0.6725], ["Ti", 0.0087, 0.9661, 0.7072], ["O", 0.3859, 0.5544, 0.8487], ["Be", 0.2178, 0.8158, 0.8413], ["O", 0.1281, 0.0076, 0.8546], ["O", 0.0021, 0.07, 0.9616], ["Ti", 0.7882, 0.0169, 0.7162], ["O", 0.0994, 0.9983, 0.7952], ["Be", 0.6341, 0.3312, 0.6965], ["O", 0.169, 0.322, 0.6637], ["Be", 0.263, 0.9492, 0.7342], ["Ti", 0.4799, 0.4204, 0.7867], ["Ti", 0.9771, 0.8432, 0.8748], ["O", 0.1614, 0.8155, 0.9577], ["O", 0.8628, 0.1711, 0.6622], ["O", 0.4896, 0.3042, 0.7638], ["O", 0.9843, 0.9659, 0.7488], ["Ti", 0.6559, 0.0527, 0.7874], ["O", 0.921, 0.9977, 0.8693], ["Ti", 0.5229, 0.0367, 0.6989], ["Be", 0.3505, 0.1949, 0.6998], ["O", 0.3095, 0.3632, 0.8073], ["Be", 0.8405, 0.0066, 0.95], ["O", 0.737, 0.1765, 0.7107], ["O", 0.3995, 0.1567, 0.8962], ["O", 0.1877, 0.5193, 0.7559], ["O", 0.5041, 0.1998, 0.711], ["Be", 0.2137, 0.572, 0.7242], ["O", 0.5276, 0.6714, 0.9169], ["O", 0.7502, 0.2003, 0.8151], ["O", 0.3112, 0.6463, 0.9603], ["O", 0.6705, 0.9145, 0.8674], ["O", 0.7516, 0.6049, 0.6604], ["Be", 0.0333, 0.5169, 0.6864], ["O", 0.8079, 0.7941, 0.9025], ["O", 0.0443, 0.9837, 0.6649], ["Ti", 0.0078, 0.8222, 0.7767], ["O", 0.0518, 0.2382, 0.7737], ["O", 0.2851, 0.13, 0.9577], ["O", 0.3474, 0.9005, 0.7091], ["Be", 0.359, 0.9724, 0.7899], ["Be", 0.4723, 0.6189, 0.8197], ["O", 0.3485, 0.7233, 0.6644], ["O", 0.4274, 0.5046, 0.7575], ["O", 0.2688, 0.6939, 0.9054], ["Be", 0.0184, 0.7828, 0.9368], ["Be", 0.1391, 0.2, 0.948], ["O", 0.708, 0.3313, 0.6655], ["O", 0.8699, 0.3737, 0.9143], ["Ti", 0.6863, 0.6829, 0.9313], ["O", 0.5255, 0.0277, 0.6611], ["O", 0.8191, 0.6612, 0.8531], ["Be", 0.2008, 1.0, 0.6728], ["Ti", 0.8898, 0.3822, 0.8733], ["O", 0.3053, 0.7436, 0.8426], ["O", 0.461, 0.4701, 0.6586], ["Ti", 0.6776, 0.4678, 0.8456], ["Be", 0.0712, 0.1112, 0.8541], ["O", 0.7352, 0.8438, 0.9608], ["Ti", 0.2503, 0.0836, 0.9183], ["O", 0.2673, 0.9337, 0.8178]]}, "structure_after_r2scan": {"lattice_angstrom": [[9.567, 5.524, 0.0], [-9.567, 5.524, 0.0], [0.0, 0.0, 45.071]], "sites_fractional": [["Ga", 0.991, 0.5038, 0.6221], ["Ga", 0.1635, 0.8315, 0.623], ["Ga", 0.0022, 0.9956, 0.6258], ["Ga", 0.1614, 0.3318, 0.6227], ["Ga", 0.3319, 0.6716, 0.6228], ["Ga", 0.3324, 0.1661, 0.6234], ["Ga", 0.49, 0.493, 0.6186], ["Ga", 0.6592, 0.8243, 0.6208], ["Ga", 0.4978, 0.0012, 0.6206], ["Ga", 0.6672, 0.3284, 0.6236], ["Ga", 0.8204, 0.6594, 0.6217], ["Ga", 0.8323, 0.1622, 0.6233], ["N", 0.1635, 0.6657, 0.6088], ["N", 0.3304, 0.9994, 0.6078], ["N", 0.1634, 0.1644, 0.6088], ["N", 0.3248, 0.5015, 0.6078], ["N", 0.4983, 0.8347, 0.6076], ["N", 0.5003, 0.3279, 0.6085], ["N", 0.6584, 0.661, 0.6057], ["N", 0.8327, 0.9934, 0.6104], ["N", 0.6686, 0.1655, 0.6081], ["N", 0.8246, 0.4959, 0.607], ["N", 0.9933, 0.8267, 0.6094], ["N", 0.9958, 0.3355, 0.6093], ["Ga", 0.1664, 0.6667, 0.5652], ["Ga", 0.3328, 0.0003, 0.5649], ["Ga", 0.1661, 0.1659, 0.5656], ["Ga", 0.3313, 0.5004, 0.5647], ["Ga", 0.4997, 0.8334, 0.5645], ["Ga", 0.5005, 0.3315, 0.565], ["Ga", 0.6664, 0.6662, 0.5637], ["Ga", 0.8343, 0.9993, 0.5659], ["Ga", 0.6676, 0.1673, 0.565], ["Ga", 0.8318, 0.4993, 0.5645], ["Ga", 0.9991, 0.8328, 0.5657], ["Ga", 0.9998, 0.3341, 0.5656], ["N", 0.0, 0.5, 0.5507], ["N", 0.1667, 0.8333, 0.5507], ["N", 0.0, 0.0, 0.5507], ["N", 0.1667, 0.3333, 0.5507], ["N", 0.3333, 0.6667, 0.5507], ["N", 0.3333, 0.1667, 0.5507], ["N", 0.5, 0.5, 0.5507], ["N", 0.6667, 0.8333, 0.5507], ["N", 0.5, 0.0, 0.5507], ["N", 0.6667, 0.3333, 0.5507], ["N", 0.8333, 0.6667, 0.5507], ["N", 0.8333, 0.1667, 0.5507], ["Ga", 0.0, 0.5, 0.5073], ["Ga", 0.1667, 0.8333, 0.5073], ["Ga", 0.0, 0.0, 0.5073], ["Ga", 0.1667, 0.3333, 0.5073], ["Ga", 0.3333, 0.6667, 0.5073], ["Ga", 0.3333, 0.1667, 0.5073], ["Ga", 0.5, 0.5, 0.5073], ["Ga", 0.6667, 0.8333, 0.5073], ["Ga", 0.5, 0.0, 0.5073], ["Ga", 0.6667, 0.3333, 0.5073], ["Ga", 0.8333, 0.6667, 0.5073], ["Ga", 0.8333, 0.1667, 0.5073], ["N", 0.1667, 0.6667, 0.4931], ["N", 0.3333, 1.0, 0.4931], ["N", 0.1667, 0.1667, 0.4931], ["N", 0.3333, 0.5, 0.4931], ["N", 0.5, 0.8333, 0.4931], ["N", 0.5, 0.3333, 0.4931], ["N", 0.6667, 0.6667, 0.4931], ["N", 0.8333, 1.0, 0.4931], ["N", 0.6667, 0.1667, 0.4931], ["N", 0.8333, 0.5, 0.4931], ["N", 0.0, 0.8333, 0.4931], ["N", 1.0, 0.3333, 0.4931], ["Ga", 0.1667, 0.6667, 0.4496], ["Ga", 0.3333, 1.0, 0.4496], ["Ga", 0.1667, 0.1667, 0.4496], ["Ga", 0.3333, 0.5, 0.4496], ["Ga", 0.5, 0.8333, 0.4496], ["Ga", 0.5, 0.3333, 0.4496], ["Ga", 0.6667, 0.6667, 0.4496], ["Ga", 0.8333, 1.0, 0.4496], ["Ga", 0.6667, 0.1667, 0.4496], ["Ga", 0.8333, 0.5, 0.4496], ["Ga", 0.0, 0.8333, 0.4496], ["Ga", 1.0, 0.3333, 0.4496], ["N", 0.0, 0.5, 0.4354], ["N", 0.1667, 0.8333, 0.4354], ["N", 0.0, 0.0, 0.4354], ["N", 0.1667, 0.3333, 0.4354], ["N", 0.3333, 0.6667, 0.4354], ["N", 0.3333, 0.1667, 0.4354], ["N", 0.5, 0.5, 0.4354], ["N", 0.6667, 0.8333, 0.4354], ["N", 0.5, 0.0, 0.4354], ["N", 0.6667, 0.3333, 0.4354], ["N", 0.8333, 0.6667, 0.4354], ["N", 0.8333, 0.1667, 0.4354], ["Ga", 0.0, 0.5, 0.392], ["Ga", 0.1667, 0.8333, 0.392], ["Ga", 0.0, 0.0, 0.392], ["Ga", 0.1667, 0.3333, 0.392], ["Ga", 0.3333, 0.6667, 0.392], ["Ga", 0.3333, 0.1667, 0.392], ["Ga", 0.5, 0.5, 0.392], ["Ga", 0.6667, 0.8333, 0.392], ["Ga", 0.5, 0.0, 0.392], ["Ga", 0.6667, 0.3333, 0.392], ["Ga", 0.8333, 0.6667, 0.392], ["Ga", 0.8333, 0.1667, 0.392], ["N", 0.1667, 0.6667, 0.3778], ["N", 0.3333, 1.0, 0.3778], ["N", 0.1667, 0.1667, 0.3778], ["N", 0.3333, 0.5, 0.3778], ["N", 0.5, 0.8333, 0.3778], ["N", 0.5, 0.3333, 0.3778], ["N", 0.6667, 0.6667, 0.3778], ["N", 0.8333, 1.0, 0.3778], ["N", 0.6667, 0.1667, 0.3778], ["N", 0.8333, 0.5, 0.3778], ["N", 0.0, 0.8333, 0.3778], ["N", 1.0, 0.3333, 0.3778], ["H", 0.3333, 1.0, 0.3552], ["H", 0.1667, 0.1667, 0.3552], ["H", 0.3333, 0.5, 0.3552], ["H", 0.5, 0.8333, 0.3552], ["H", 0.6667, 0.6667, 0.3552], ["H", 0.6667, 0.1667, 0.3552], ["H", 0.8333, 0.5, 0.3552], ["H", 0.0, 0.8333, 0.3552], ["H", 1.0, 0.3333, 0.3552], ["Ga", 0.0023, 0.4999, 0.0007], ["Ga", 0.1671, 0.8322, 0.9991], ["Ga", 0.0037, 0.0109, 0.9996], ["Ga", 0.1737, 0.3377, 0.9997], ["Ga", 0.3325, 0.6639, 0.0008], ["Ga", 0.3322, 0.1651, 0.9976], ["Ga", 0.5024, 0.5012, 0.0003], ["Ga", 0.6773, 0.8329, 0.999], ["Ga", 0.5048, 0.0016, 0.0065], ["Ga", 0.6723, 0.3388, 0.0007], ["Ga", 0.8406, 0.672, 0.999], ["Ga", 0.8337, 0.166, 0.0004], ["N", 0.1694, 0.6691, 0.0149], ["N", 0.3351, 0.9989, 0.0133], ["N", 0.173, 0.1707, 0.0146], ["N", 0.3378, 0.5028, 0.0154], ["N", 0.5054, 0.8328, 0.0126], ["N", 0.4996, 0.331, 0.0128], ["N", 0.6717, 0.6655, 0.0144], ["N", 0.8345, 0.0014, 0.0155], ["N", 0.6687, 0.17, 0.0151], ["N", 0.8391, 0.506, 0.015], ["N", 0.0055, 0.8417, 0.0129], ["N", 0.0023, 0.3325, 0.0137], ["Ga", 0.1666, 0.667, 0.0577], ["Ga", 0.3316, 0.0001, 0.0576], ["Ga", 0.1673, 0.1672, 0.0573], ["Ga", 0.3336, 0.4996, 0.0579], ["Ga", 0.5011, 0.8315, 0.0576], ["Ga", 0.4992, 0.3327, 0.0568], ["Ga", 0.6677, 0.6663, 0.0573], ["Ga", 0.8338, 0.0, 0.0578], ["Ga", 0.6687, 0.1688, 0.0585], ["Ga", 0.8346, 0.5018, 0.0577], ["Ga", 0.0002, 0.8347, 0.0568], ["Ga", 0.0008, 0.3332, 0.0572], ["N", 0.0, 0.5, 0.0718], ["N", 0.1667, 0.8333, 0.0718], ["N", 0.0, 0.0, 0.0718], ["N", 0.1667, 0.3333, 0.0718], ["N", 0.3333, 0.6667, 0.0718], ["N", 0.3333, 0.1667, 0.0718], ["N", 0.5, 0.5, 0.0718], ["N", 0.6667, 0.8333, 0.0718], ["N", 0.5, 0.0, 0.0718], ["N", 0.6667, 0.3333, 0.0718], ["N", 0.8333, 0.6667, 0.0718], ["N", 0.8333, 0.1667, 0.0718], ["Ga", 0.0, 0.5, 0.1152], ["Ga", 0.1667, 0.8333, 0.1152], ["Ga", 0.0, 0.0, 0.1152], ["Ga", 0.1667, 0.3333, 0.1152], ["Ga", 0.3333, 0.6667, 0.1152], ["Ga", 0.3333, 0.1667, 0.1152], ["Ga", 0.5, 0.5, 0.1152], ["Ga", 0.6667, 0.8333, 0.1152], ["Ga", 0.5, 0.0, 0.1152], ["Ga", 0.6667, 0.3333, 0.1152], ["Ga", 0.8333, 0.6667, 0.1152], ["Ga", 0.8333, 0.1667, 0.1152], ["N", 0.1667, 0.6667, 0.1295], ["N", 0.3333, 1.0, 0.1295], ["N", 0.1667, 0.1667, 0.1295], ["N", 0.3333, 0.5, 0.1295], ["N", 0.5, 0.8333, 0.1295], ["N", 0.5, 0.3333, 0.1295], ["N", 0.6667, 0.6667, 0.1295], ["N", 0.8333, 1.0, 0.1295], ["N", 0.6667, 0.1667, 0.1295], ["N", 0.8333, 0.5, 0.1295], ["N", 0.0, 0.8333, 0.1295], ["N", 1.0, 0.3333, 0.1295], ["Ga", 0.1667, 0.6667, 0.1729], ["Ga", 0.3333, 1.0, 0.1729], ["Ga", 0.1667, 0.1667, 0.1729], ["Ga", 0.3333, 0.5, 0.1729], ["Ga", 0.5, 0.8333, 0.1729], ["Ga", 0.5, 0.3333, 0.1729], ["Ga", 0.6667, 0.6667, 0.1729], ["Ga", 0.8333, 1.0, 0.1729], ["Ga", 0.6667, 0.1667, 0.1729], ["Ga", 0.8333, 0.5, 0.1729], ["Ga", 0.0, 0.8333, 0.1729], ["Ga", 1.0, 0.3333, 0.1729], ["N", 0.0, 0.5, 0.1871], ["N", 0.1667, 0.8333, 0.1871], ["N", 0.0, 0.0, 0.1871], ["N", 0.1667, 0.3333, 0.1871], ["N", 0.3333, 0.6667, 0.1871], ["N", 0.3333, 0.1667, 0.1871], ["N", 0.5, 0.5, 0.1871], ["N", 0.6667, 0.8333, 0.1871], ["N", 0.5, 0.0, 0.1871], ["N", 0.6667, 0.3333, 0.1871], ["N", 0.8333, 0.6667, 0.1871], ["N", 0.8333, 0.1667, 0.1871], ["Ga", 0.0, 0.5, 0.2305], ["Ga", 0.1667, 0.8333, 0.2305], ["Ga", 0.0, 0.0, 0.2305], ["Ga", 0.1667, 0.3333, 0.2305], ["Ga", 0.3333, 0.6667, 0.2305], ["Ga", 0.3333, 0.1667, 0.2305], ["Ga", 0.5, 0.5, 0.2305], ["Ga", 0.6667, 0.8333, 0.2305], ["Ga", 0.5, 0.0, 0.2305], ["Ga", 0.6667, 0.3333, 0.2305], ["Ga", 0.8333, 0.6667, 0.2305], ["Ga", 0.8333, 0.1667, 0.2305], ["N", 0.1667, 0.6667, 0.2447], ["N", 0.3333, 1.0, 0.2447], ["N", 0.1667, 0.1667, 0.2447], ["N", 0.3333, 0.5, 0.2447], ["N", 0.5, 0.8333, 0.2447], ["N", 0.5, 0.3333, 0.2447], ["N", 0.6667, 0.6667, 0.2447], ["N", 0.8333, 1.0, 0.2447], ["N", 0.6667, 0.1667, 0.2447], ["N", 0.8333, 0.5, 0.2447], ["N", 0.0, 0.8333, 0.2447], ["N", 1.0, 0.3333, 0.2447], ["H", 0.3333, 1.0, 0.2673], ["H", 0.1667, 0.1667, 0.2673], ["H", 0.3333, 0.5, 0.2673], ["H", 0.5, 0.8333, 0.2673], ["H", 0.6667, 0.6667, 0.2673], ["H", 0.6667, 0.1667, 0.2673], ["H", 0.8333, 0.5, 0.2673], ["H", 0.0, 0.8333, 0.2673], ["H", 1.0, 0.3333, 0.2673], ["Be", 0.7897, 0.9139, 0.8913], ["O", 0.7854, 0.044, 0.7561], ["O", 0.4938, 0.4057, 0.8578], ["O", 0.7909, 0.1227, 0.9614], ["O", 0.6076, 0.7479, 0.6591], ["Ti", 0.1495, 0.6538, 0.9374], ["O", 0.0866, 0.4197, 0.8054], ["O", 0.9494, 0.7512, 0.7106], ["O", 0.4778, 0.9379, 0.7993], ["O", 0.8981, 0.3864, 0.7644], ["Ti", 0.772, 0.1624, 0.921], ["Be", 0.3171, 0.3643, 0.6751], ["Be", 0.5022, 0.1867, 0.7511], ["O", 0.1968, 0.2704, 0.8574], ["O", 0.3759, 0.0391, 0.7588], ["O", 0.136, 0.6489, 0.7053], ["O", 0.9782, 0.1242, 0.7071], ["O", 0.5085, 0.5277, 0.96], ["Be", 0.2129, 0.3042, 0.8908], ["O", 0.7982, 0.8627, 0.7102], ["Be", 0.5556, 0.2016, 0.8925], ["O", 0.9918, 0.1235, 0.8245], ["O", 0.0766, 0.4721, 0.8689], ["O", 0.079, 0.8983, 0.9119], ["O", 0.2095, 0.0325, 0.7103], ["O", 0.3216, 0.1564, 0.6641], ["O", 0.7431, 0.4814, 0.7081], ["Be", 0.7306, 0.6955, 0.7907], ["O", 0.5758, 0.6101, 0.7051], ["O", 0.9711, 0.6694, 0.7999], ["Be", 0.3383, 0.5835, 0.7706], ["Ti", 0.7544, 0.6536, 0.7205], ["O", 0.1406, 0.8147, 0.7491], ["O", 0.6042, 0.1156, 0.9114], ["Ti", 0.7936, 0.3667, 0.8011], ["O", 0.5987, 0.6079, 0.8095], ["Ti", 0.1373, 0.2921, 0.8076], ["O", 0.6506, 0.3987, 0.8082], ["O", 0.8437, 0.1929, 0.8729], ["Ti", 0.9372, 0.0222, 0.7846], ["O", 0.6952, 0.5198, 0.9172], ["Be", 0.7834, 0.2671, 0.7438], ["O", 0.0677, 0.7452, 0.8552], ["O", 0.7195, 0.6279, 0.7589], ["O", 0.8121, 0.02, 0.9161], ["Ti", 0.4874, 0.7314, 0.6889], ["Be", 0.3979, 0.787, 0.8149], ["Ti", 0.2599, 0.59, 0.8719], ["Be", 0.0595, 0.4546, 0.7737], ["O", 0.745, 0.9661, 0.8067], ["O", 0.8639, 0.6794, 0.9576], ["O", 0.1956, 0.8624, 0.6629], ["Be", 0.9393, 0.6385, 0.8348], ["O", 0.9836, 0.3723, 0.6944], ["Be", 0.1803, 0.9938, 0.8239], ["O", 0.1674, 0.1861, 0.9137], ["O", 0.6752, 0.3228, 0.8722], ["Be", 0.0194, 0.2555, 0.6819], ["O", 0.0115, 0.5085, 0.9603], ["O", 0.2066, 0.3467, 0.9597], ["Be", 0.4113, 0.4862, 0.7218], ["O", 0.5871, 0.9073, 0.707], ["Be", 0.3544, 0.3919, 0.8457], ["O", 0.4093, 0.677, 0.7974], ["Ti", 0.823, 0.493, 0.936], ["Ti", 0.3718, 0.5402, 0.937], ["O", 0.9603, 0.5505, 0.6606], ["Be", 0.8259, 0.2687, 0.6829], ["Ti", 0.8018, 0.0394, 0.8462], ["O", 0.2731, 0.4531, 0.9025], ["O", 0.9984, 0.6449, 0.9167], ["O", 0.8669, 0.8309, 0.7962], ["O", 0.3494, 0.3376, 0.7068], ["Be", 0.6032, 0.5973, 0.6698], ["O", 0.7107, 0.3594, 0.9617], ["Be", 0.2576, 0.7899, 0.6822], ["Be", 0.0657, 0.7253, 0.7221], ["O", 0.8775, 0.4644, 0.8357], ["O", 0.6493, 0.1936, 0.7639], ["O", 0.3432, 0.5848, 0.7101], ["Be", 0.8051, 0.5098, 0.6729], ["Ti", 0.0054, 0.9614, 0.7091], ["O", 0.3761, 0.549, 0.8482], ["Be", 0.2048, 0.7963, 0.8387], ["O", 0.1354, 0.0, 0.855], ["O", 0.9989, 0.0642, 0.9608], ["Ti", 0.7898, 0.0234, 0.716], ["O", 0.1148, 0.0176, 0.7969], ["Be", 0.6358, 0.3327, 0.6969], ["O", 0.165, 0.3211, 0.6637], ["Be", 0.2683, 0.9531, 0.7336], ["Ti", 0.4951, 0.4392, 0.7827], ["Ti", 0.9776, 0.8342, 0.8751], ["O", 0.1553, 0.8063, 0.9578], ["O", 0.8556, 0.1665, 0.6636], ["O", 0.4939, 0.3145, 0.7602], ["O", 0.9884, 0.9494, 0.7505], ["Ti", 0.6616, 0.0528, 0.7878], ["O", 0.9246, 0.9868, 0.8688], ["Ti", 0.5221, 0.0396, 0.6988], ["Be", 0.3487, 0.1977, 0.7004], ["O", 0.3379, 0.3622, 0.8084], ["Be", 0.836, 0.9997, 0.9496], ["O", 0.7383, 0.186, 0.7124], ["O", 0.3972, 0.1462, 0.8966], ["O", 0.1946, 0.5518, 0.7565], ["O", 0.5045, 0.2018, 0.7108], ["Be", 0.2163, 0.5871, 0.7238], ["O", 0.5257, 0.6657, 0.9161], ["O", 0.7493, 0.1928, 0.8164], ["O", 0.3091, 0.6418, 0.9601], ["O", 0.6753, 0.9043, 0.8662], ["O", 0.7462, 0.6033, 0.6599], ["Be", 0.0303, 0.5202, 0.6862], ["O", 0.808, 0.7864, 0.9025], ["O", 0.0395, 0.9811, 0.666], ["Ti", 0.0399, 0.8345, 0.7812], ["O", 0.0677, 0.2098, 0.7729], ["O", 0.2954, 0.1196, 0.958], ["O", 0.3476, 0.9009, 0.7085], ["Be", 0.3586, 0.9642, 0.7879], ["Be", 0.4706, 0.6175, 0.8207], ["O", 0.3477, 0.728, 0.6638], ["O", 0.4166, 0.5114, 0.7568], ["O", 0.2659, 0.6868, 0.9057], ["Be", 0.0148, 0.7745, 0.9369], ["Be", 0.1246, 0.1986, 0.9463], ["O", 0.7103, 0.3331, 0.6659], ["O", 0.8639, 0.3645, 0.913], ["Ti", 0.6838, 0.6758, 0.931], ["O", 0.5245, 0.0331, 0.661], ["O", 0.8194, 0.6519, 0.854], ["Be", 0.1973, 0.0024, 0.6733], ["Ti", 0.8835, 0.3693, 0.8718], ["O", 0.3086, 0.7469, 0.8435], ["O", 0.4571, 0.473, 0.6586], ["Ti", 0.6655, 0.4626, 0.8501], ["Be", 0.0751, 0.1037, 0.854], ["O", 0.73, 0.8383, 0.9602], ["Ti", 0.2499, 0.0768, 0.9193], ["O", 0.2366, 0.8994, 0.8114]]}, "definitions": "The barrier for holes is the channel's valence edge less the insulator's, and that for electrons is the insulator's conduction edge less the channel's. By our own rule, the glass's valence edge passes over one filled level for every 20 anions, which in oxides usually puts it 0.2 to 0.7 eV under the highest, and with nitrogen can put it further. Its conduction edge passes over up to as many empty levels that are spread over fewer than ten atoms.", "run_times": ["r²SCAN and HSE06 on the channel's crystal (4 atoms): 11 s on 16 vCPUs (Intel Xeon).", "melt, quench and vibrations of the glass with PET-MAD, 6 runs (120 atoms): 2,439 to 3,404 s each on 4 vCPUs (AMD EPYC).", "r²SCAN relaxation of the glass in the DFT code, 6 runs (120 atoms): 126 to 853 s each on 16 vCPUs (AMD EPYC, Intel Xeon).", "levels of the glass in the DFT code, once with HSE06 and twice with dielectric-dependent PBE0, 6 runs (120 atoms): 189 to 798 s each on 16 vCPUs (AMD EPYC, Intel Xeon).", "melt and quench of the insulator on the channel with PET-MAD, 10 runs (309 atoms): 869 to 2,439 s each on 16 vCPUs (AMD EPYC, Intel Xeon).", "r²SCAN relaxation of the stack in the DFT code, 10 runs (399 atoms): 353 to 809 s each on 16 vCPUs (AMD EPYC, Intel Xeon)."]}